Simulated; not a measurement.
{"formula": "BiSnSbO6", "space_group": "P312", "property": "point defect", "of": {"defect": "O vacancy"}, "method": {"name": "HSE06 supercell at one k-point, with the atoms held where r²SCAN left them after a search in PBEsol, and corrected for its size", "program": "VASP 6.6.1, with our DFT code for the band gap and the permittivities, and pydefect 0.10.1 for the correction", "known_error": "Seven anion vacancies' levels were 0.5 eV from measured ones on average."}, "notes": ["Charges from +2 to −2 were calculated, in a supercell of 72 atoms whose images lie 9.9 Å apart. There, at one mean-value k-point, away from Γ, VASP relaxed eleven defect structures with PBEsol, and then, with r²SCAN, the best at each charge that the defect held. A relaxation stops, often at its first step in the second functional, once it is predicted to gain under 4 meV more in the first or 8 meV in the second, and that gain is counted. One that runs out of steps may have up to 50 meV left. The size correction (after Kumagai and Oba) uses a static permittivity of 23 to 25 by axis.", "In such a compound of Bi, HSE06's gap may be too wide as well as too narrow, and the levels' depths err with it.", "The remaining notes are on the crystal's structure and ground state.", "With spin–orbit coupling a gap in r²SCAN is usually too narrow, so it needn't be nearer the real one than the gap without."], "caution": "Some of these results are doubtful; see the notes after them.", "values": {"host_band_gap_eV": 3.45, "stable_charges": [2, 0, -2], "further_charges_may_be_stable": true, "transition_levels": [{"charges": "+2/0", "above_valence_band_eV": 1.63, "below_conduction_band_eV": 1.82}, {"charges": "0/-2", "above_valence_band_eV": 3.02, "below_conduction_band_eV": 0.43}]}, "structure": {"cell": {"a": 5.357, "c": 4.965}, "sites": [["Bi", "1a", 0, 0, 0], ["Sn", "1d", "1/3", "2/3", 0.5], ["Sb", "1f", "2/3", "1/3", 0.5], ["O", "6l", 0.3697, 0.01, 0.2791]], "relaxed_in": "r²SCAN", "starting_structure": "a calculated one, made by putting other elements into a structure from the Materials Project or the Crystallography Open Database and relaxing it with the learned potential PET-OMat"}, "ground_state": {"method": "r²SCAN", "program": "our DFT code", "energy_above_hull_meV_per_atom": 30, "magnetic_order": "none"}, "notes_on_the_results": {"notes": ["VASP then ran HSE06 on five of the defect's structures and on the perfect cell, with the atoms held. Those are the states that were stable in r²SCAN or might become so, and the hybrid hasn't tested any other charge. The valence-band top is the perfect cell's highest level, moved by r²SCAN's step from its k-point to the true top, and the gap of 3.4 eV is HSE06's by our DFT code. These values leave out spin–orbit coupling, which narrows the ground state's gap by 0.39 eV.", "As the Fermi level rises through the gap, the defect's charge goes from +2 to 0, then −2. (+2/0) lies 1.63 eV above the valence-band top and 1.82 eV below the conduction-band bottom. It takes more than one electron at once (negative U), and there the charge +1 lies 0.23 eV higher. (0/−2) lies 3.02 eV above the valence-band top and 0.43 eV below the conduction-band bottom. It takes more than one electron at once, but there the charge −1 lies 0.08 eV higher, so near that a negative U isn't shown.", "Counting from the valence-band top, the study from r²SCAN's energies, in the same gap, has (+2/0) at 1.50 eV; (0/−2) at 2.99 eV.", "At a charge of +2, its nearest Sb (at first 1.99 Å away) moves about 0.3 Å outwards, its nearest Sn (at first 2.07 Å away) moves about 0.25 Å outwards, and its nearest Bi (at first 2.40 Å away) moves about 0.15 Å outwards. At a charge of 0, its nearest Sb (at first 1.99 Å away) moves about 0.2 Å inwards, its nearest Sn (at first 2.07 Å away) moves about 0.05 Å outwards, and its nearest Bi (at first 2.40 Å away) moves about 0.05 Å outwards. At a charge of −2, its nearest Sb (at first 1.99 Å away) moves about 0.1 Å inwards, its nearest Sn (at first 2.07 Å away) moves about 0.35 Å inwards, and its nearest Bi (at first 2.40 Å away) moves by under 0.05 Å on average.", "Another form of this crystal is 1 meV per atom lower, so this one may be unstable to a distortion that this supercell can't hold.", "The remaining notes are on the crystal's structure and ground state.", "Without spin–orbit coupling, a wide gap in r²SCAN of an oxide of Bi is typically within about 10% of the measured edge of absorption."]}, "run_times": {"this_property": ["Our DFT code, r²SCAN single point (9 atoms, 96 k-points): 7 s on 4 vCPUs (AMD EPYC).", "Our DFT code, HSE06 single point with band energies (9 atoms, 96 k-points, bands at 2 k-points): 46 s on 16 vCPUs (Intel Xeon).", "Our DFT code, r²SCAN single point with band energies (9 atoms, 150 k-points, bands at 4 k-points): 14 s on 4 vCPUs (Intel Xeon).", "Our DFT code, r²SCAN DFPT Γ-point phonons, permittivity and Born charges with their ground state (9 atoms, 96 k-points, further k-points of its own for the field's response): 39 s on 16 vCPUs (Intel Xeon).", "pydefect, finite-size charge corrections, 17 runs: 2 to 3 s each on 4 vCPUs, summing to 40 s.", "Its runs, timed or not, include those on the perfect crystal, and the semilocal search for the defect's structures."]}}